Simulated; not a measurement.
{"formula": "RbCuZnS2", "space_group": "Cmme", "property": "relaxed structure and formation energy", "method": {"name": "r²SCAN", "program": "dft", "known_error": "On compounds other than oxides and halides in our tests, it missed measured formation enthalpies by 0.06 eV per atom and volumes by 1.6% on average. Its competing phases and elements may have used any of our builds. Put on one zero, their energies agreed within 0.13 meV per atom in nine of ten, but about one magnetic run in fifty ended in another state."}, "notes": ["A learned potential took the relaxation's first steps, and DFT finished it. No distortion of lower symmetry was looked for, except any that an order of spins or orbitals brings, so the crystal may be unstable against one.", "The hull is built from a list of measured and predicted phases of these elements, in the same method. Most of those were relaxed by a learned potential and then loosely by DFT, which in a few left the potential's cell as it was.", "In our tests the cohesive energies of 22 transition metals missed by 0.4 eV per atom on average, and a compound carries its elements' errors in proportion.", "The formation energy is relative to bcc Rb, fcc Cu, hcp Zn and orthorhombic S₈.", "Our list of phases has no other structure of this formula, so none was compared.", "r²SCAN puts Cu's and Ag's filled d levels too high, so such a compound's gap is typically 0.6 to 1.1 eV too narrow, and can close."], "structure": {"cell": {"a": 5.945, "b": 13.419, "c": 5.822}, "sites": [["Rb", "4g", 0, 0.25, 0.2393], ["Cu", "4c", 0, 0, 0], ["Zn", "4b", 0.25, 0, 0.5], ["S", "8m", 0, 0.1019, 0.716]], "relaxed_in": "r²SCAN", "before_relaxation": {"source": "a calculated one from the Alexandria database", "space_group": "Cmme", "cell": {"a": 6.056, "b": 13.516, "c": 5.89}, "sites": [["Rb", "4g", 0, 0.25, 0.2416], ["Cu", "4c", 0, 0, 0], ["Zn", "4b", 0.25, 0, 0.5], ["S", "8m", 0, 0.1011, 0.7154]]}}, "values": {"formation_energy_eV_per_atom": -0.917, "energy_above_hull_meV_per_atom": 19, "cohesive_energy_eV_per_atom": 3.32, "band_gap_eV": 2.47, "gap_is_direct": false, "least_direct_gap_eV": 2.49, "density_g_per_cm3": 3.98, "volume_Å3_per_atom": 23.22, "magnetic_order": "none", "dimensions_of_bonding": 3, "is_polar": false, "nearest_neighbours_Å": {"Cu–S": 2.15, "Zn–S": 2.38, "Rb–S": 3.41}, "neighbours": {"Rb": "8 S (2 at 3.41, 4 at 3.59 and 2 at 3.64 Å) and 2 Cu at 3.63 Å [RbS₈ cube]", "Cu": "2 S at 2.15 Å (180° apart)", "Zn": "4 S at 2.38 Å [ZnS₄ tetrahedron, angles 103 to 116°]", "S": "1 Cu at 2.15 Å, 2 Zn at 2.38 Å and 4 Rb (1 at 3.41, 2 at 3.59 and 1 at 3.64 Å)"}, "shortest_distances_of_other_pairs_Å": {"Cu–Cu": 2.97, "Zn–Zn": 2.97, "Cu–Zn": 3.27, "Rb–Zn": 3.97}, "lowest_mixture_of_other_formulas": [{"formula": "Rb2Zn3S4", "space_group": "Ibam", "share_of_atoms": 0.6, "formation_energy_eV_per_atom": -1.156, "structure_is_from": "the Materials Project"}, {"formula": "RbCu3S2", "space_group": "P-3m1", "share_of_atoms": 0.4, "formation_energy_eV_per_atom": -0.607, "structure_is_by_analogy": true}], "energy_above_that_mixture_meV_per_atom": 19}, "measured": ["Measured on RbCuZnS2 (tetragonal, I4/mmm): density 4.34 g/cm³ (X-ray density)."], "notes_on_the_results": {"notes": ["Through its 4 S, Zn shares edges with 2 Zn. That count leaves out Rb and Cu.", "No moments survive from a start with parallel spins.", "The band gap is indirect, from Γ to the zone-boundary point k = (0, 1, 0). The least direct gap lies at the zone-boundary point k = (0, 1, 0). Here k is in the reciprocal axes of the conventional cell."]}, "run_times": {"relaxation_and_ground_state": ["The learned potential PET-MAD, first guess at the structure, which DFT may not use (10 atoms): 10 s on 4 vCPUs (Intel Xeon).", "r²SCAN single point, 2 runs (10 atoms): 6 s (36 k-points, spin-polarised) and 19 s (200 k-points) on 4 vCPUs.", "r²SCAN relaxation (10 atoms, 36 k-points, 3 steps): 8 s on 4 vCPUs (AMD EPYC).", "r²SCAN single point with band energies, 2 runs (10 atoms, 36 k-points): 8 s (bands at 24 k-points) and 21 s (bands at 72 k-points) on 4 vCPUs.", "Together these used 4.8 vCPU-minutes."]}}